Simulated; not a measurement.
{"formula": "Li2NiMnTi2O8", "space_group": "C2/m", "property": "electric field gradients and quadrupole couplings", "method": {"name": "r²SCAN+U (U = 2.4 eV on Ni, 1.7 eV on Mn and 1.4 eV on Ti)", "program": "our DFT code", "known_error": "In our tests on 74 crystals, none a known magnet or with a U, 83 quadrupole couplings lay typically 10% from the measured ones, but small ones can be far off, and in four salts with nearly degenerate d orbitals Fe's Mössbauer splittings were mostly 1.6 to 3 times too large."}, "notes": ["The gradients are for atoms at rest. Vzz is the tensor's principal value of largest size. A coupling is the size of eQVzz/h, for the isotope's tabulated quadrupole moment Q (Stone, IAEA, INDC(NDS)-0833, 2021). A site's number counts its element's sites in the structure's order.", "The gradient at Ni is less sure than the known error says. In our repeats of gradients over 0.3 × 10²¹ V/m² that passed our other checks, our DFT code's and VASP's sizes differed by over a quarter at 17 of 48 sites of Ni and 12 of 44 of Ir, against 4% of all others.", "The gradients are those of the magnetic state, whose order, uneven filling of the orbitals or slight distortion can give a site a gradient or an asymmetry that the structure's symmetry forbids. Where it makes a site's atoms differ, the largest is given. An NQR line leaves out the hyperfine field of that order, which would split it.", "The remaining notes are on the crystal's structure and ground state.", "In our tests on oxides, the gap in r²SCAN with a U missed measured ones by 0.5 eV on average, and was about as often too wide as too narrow.", "r²SCAN+U can choose the wrong magnetic order, or give one to a crystal that really has none."], "caution": "Some of these results are doubtful; see the notes after them.", "structure": {"cell": {"a": 10.057, "b": 5.913, "c": 5.885, "beta": 124.95}, "sites": [["Li", "4i", 0.377, 0, 0.1403], ["Ni", "2a", 0, 0, 0], ["Mn", "2c", 0, 0, 0.5], ["Ti", "4f", 0.25, 0.25, 0.5], ["O", "4i", 0.236, 0, 0.7158], ["O", "4i", 0.2481, 0, 0.2839], ["O", "8j", 0.0138, 0.2237, 0.2808]], "relaxed_in": "r²SCAN+U (U = 2.4 eV on Ni, 1.7 eV on Mn and 1.4 eV on Ti)", "starting_structure": "a calculated one from the Materials Project"}, "values": {"sites": {"Li": {"Vzz_1e21_V_per_m2": 0.033, "asymmetry": 0.84, "isotope": "7Li", "quadrupole_coupling_size_MHz": 0.032, "highest_NQR_line_MHz": 0.018}, "Ni": {"Vzz_1e21_V_per_m2": -0.54, "asymmetry": 0.35, "isotope": "61Ni", "quadrupole_coupling_size_MHz": 2.1, "highest_NQR_line_MHz": 1.07}, "Mn": {"Vzz_1e21_V_per_m2": 3.28, "asymmetry": 0.19, "Vzz_axis": "towards a neighbouring O", "isotope": "55Mn", "quadrupole_coupling_size_MHz": 26.2, "highest_NQR_line_MHz": 7.79}, "Ti": {"Vzz_1e21_V_per_m2": 5.2, "asymmetry": 0.4, "isotope": "49Ti", "quadrupole_coupling_size_MHz": 31.0, "highest_NQR_line_MHz": 6.54}, "O1": {"Vzz_1e21_V_per_m2": 5.22, "asymmetry": 0.19, "isotope": "17O", "quadrupole_coupling_size_MHz": 3.23, "highest_NQR_line_MHz": 0.962}, "O2": {"Vzz_1e21_V_per_m2": 1.49, "asymmetry": 0.92, "isotope": "17O", "quadrupole_coupling_size_MHz": 0.923, "highest_NQR_line_MHz": 0.247}, "O3": {"Vzz_1e21_V_per_m2": 5.83, "asymmetry": 0.34, "isotope": "17O", "quadrupole_coupling_size_MHz": 3.61, "highest_NQR_line_MHz": 1.06}}}, "ground_state": {"method": "r²SCAN+U", "program": "our DFT code", "energy_above_hull_meV_per_atom": 30, "magnetic_order": "antiferromagnetic"}, "notes_on_the_results": {"notes": ["By Löwdin's projections, Mn's d orbitals hold 4.98 electrons, and dxy + dx²−y² − (dxz + dyz)/2 − dz² is +0.03, with z along the axis of Vzz. These counts move charge from anions to cations, so they compare only between sites with like neighbours, and to about 0.03 electron. A positive imbalance makes Vzz more positive, but uneven p orbitals, which aren't counted, often outweigh it.", "Where the asymmetry is near 1, Vzz's sign and axis say little.", "The remaining notes are on the crystal's structure and ground state.", "In rougher runs, whose k-points may differ, another magnetic order lies only 2.4 meV per Ni or Mn atom above the one that is given, and has a gap in r²SCAN+U that is about 0.5 eV narrower."]}, "run_times": {"this_property": ["Our DFT code, r²SCAN+U single point with electric field gradients (28 atoms, 150 k-points, spin-polarised): 54 s on 16 vCPUs (Intel Xeon).", "Our DFT code, r²SCAN+U single point (28 atoms, 150 k-points, spin-polarised): 94 s on 16 vCPUs (Intel Xeon).", "Together these used 39 vCPU-minutes."]}}